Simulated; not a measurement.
{"property": "XPS core-level shifts at a defect", "host": "β-Ga₂O₃", "formula": "Ga2O3", "space_group": "C2/m", "defect": "Al on a site of Ga next to an interstitial Ga", "symbol": "Al_Ga–Ga_i(+1)", "charge": 1, "series": ["Core-level shifts of Al in β-Ga₂O₃", "Core-level shifts of the host's atoms around a guest on a site of Ga next to an interstitial Ga in β-Ga₂O₃"], "method": "Every value is calculated by DFT, and not measured, in the plane-wave PAW program VASP 6.6.1. The cell has 170 sites, on a lattice from r²SCAN in our DFT code, with one mean-value k-point, a cutoff of 410 eV, a finer grid for the density than usual and the PAW files Al_GW, Ga_d_GW and O. The start is the lowest state of this charge in an earlier search of many sites, shapes and spins, in r²SCAN and HSE06. Its relaxation is in the meta-GGA r²SCAN, as a closed shell. That state's bonds, charges and core levels are used to choose at most three atoms, within 5.5 Å of the defect. On that structure, r²SCAN, the screened hybrid HSE06 and the GGA PBEsol give each one's binding energy as the difference of two total energies (ΔSCF), without and with a whole core hole. Its electron leaves the cell, the valence electrons relax, and the atoms and the other core electrons are held. The hole has no spin, and there is no spin–orbit coupling. Such an energy holds a constant of the PAW file, so only its shift is given, from a reference in the same supercell. Our own code aligns each cell with the perfect one by its far atoms' core levels, and takes out the potential of a charged defect's images, as Kumagai and Oba's point charges (Phys. Rev. B 89, 195205) in the crystal's calculated static permittivity. Bader charges are from critic2, with the smooth valence density summed in the whole density's basins, so they can differ from all-electron ones. The warm-ups start from neutral atoms' density, which in a charged cell draws a harmless warning from VASP's mixer (BRMIX).", "definitions": "A positive shift is to a higher binding energy. It's that between two peaks of one sample, with one Fermi level, in the limit of few defects. A defect that moves the Fermi level also moves all the peaks together, which isn't counted. A charged defect's own potential is counted, with no screening by free carriers or by a nearby defect of the other sign. The initial-state part is from the Kohn–Sham core level in the ground state, and the screening part is the rest, which is negative where the electrons screen the hole better than at the reference. The final state is the one that an SCF with a closed shell reached, and there are no satellites, widths or intensities. Few atoms lie beside a dilute defect, so a shift doesn't show that its peak could be seen. A small v is a vacancy.", "lab_check": "This method missed its lab check, whose mark was a mean miss of 25%. On 36 shifts of a host's atom with one or two known bonds changed, r²SCAN's mean miss was 0.63 eV, or 56% of the measured shifts' mean size (59% in HSE06 and 52% in PBEsol). Of the 34 that were measured at 0.3 eV or more, it gave 33 the right sign and 1 almost no shift, but it gave the smaller shift of Si–H in silicon the wrong sign. All are lines of O, C, Si, Ge or As, so no metal's line was checked, and none was measured at a lone defect in a bulk crystal. They are of the same bond at a surface, at an interface or in a film, where its strain, screening and charge differ. Our shift was too large in 13 of the 14 where our defect was charged (mostly O–H), and too small in 15 of the 22 where it was neutral. On 6 shifts between two forms of a guest, mostly in heavily doped or implanted samples, r²SCAN's mean miss was 2.55 eV (89%), with every sign right. Most of that miss is from two shifts in SiO₂ between forms of opposite charge, which it made about 2.5 times too large.", "known_error": "In our tests in r²SCAN, a cell about twice as large moved 35 shifts at 16 charged defects by a mean 0.02 eV (1.5% of their mean size) and at most 0.08, and 12 shifts at 6 neutral ones by a mean 0.04 eV (6%) and at most 0.15, at a deep defect in silicon. A cutoff of 600 eV with harder PAW files for the light elements moved 20 shifts by a mean 0.01 eV (0.7%). Like atoms' core levels in the perfect cells differ by up to 0.04 eV, and mostly by under 0.01, so a shift of under 0.1 eV means little. Searching 61 defects again, with three times the random moves, found a lower state at 7 of their 183 stable charges (4%).", "notes": ["In our tests on a few gas molecules, the frozen core of this PAW file for Al put two Al 2p shifts a mean 0.15 eV (12%) off all-electron ΔSCF's in PySCF."], "lines": [{"line": "Al 2p", "atom": "Al2", "which": "the defect's own Al", "neighbours_in_r²SCAN": "4 O at 1.72 to 1.83 Å and 1 Ga at 2.60 Å", "Bader_charge_in_r²SCAN_e": 2.48, "against": "the line of Al_Ga(0) in the same crystal", "shift_eV": {"r²SCAN": 0.02, "HSE06": 0.04, "PBEsol": 0.09}, "agreement_between_methods": "The three methods agree that it's within 0.1 eV of zero. They span 0.07 eV.", "parts_in_r²SCAN_eV": {"initial_state": -0.01, "screening": 0.03}, "alignment_and_images_included_in_r²SCAN_eV": 0.39, "reference_sites_in_r²SCAN": [{"neighbours": "6 O at 1.88 to 2.00 Å", "Bader_charge_e": 2.53}]}, {"line": "Ga 2p", "atom": "Ga1", "which": "part of the defect itself, on no site of Ga's own or sharing one", "neighbours_in_r²SCAN": "4 O at 1.95 to 2.05 Å, 1 Ga at 2.26 Å and 1 Al at 2.60 Å", "Bader_charge_in_r²SCAN_e": 1.39, "against": "the mean line of Ga's sites in the perfect crystal", "shift_eV": {"r²SCAN": -0.32, "HSE06": -0.4, "PBEsol": -0.21}, "agreement_between_methods": "The three methods agree on the sign. They span 0.19 eV, or 61% of their mean size.", "parts_in_r²SCAN_eV": {"initial_state": 0.33, "screening": -0.65}, "alignment_and_images_included_in_r²SCAN_eV": 0.38, "reference_sites_in_r²SCAN": [{"share": 0.5, "neighbours": "4 O at 1.84 to 1.87 Å", "Bader_charge_e": 1.91, "shift_from_the_mean_eV": 0.04}, {"share": 0.5, "neighbours": "6 O at 1.94 to 2.08 Å", "Bader_charge_e": 2.0, "shift_from_the_mean_eV": -0.04}]}, {"line": "O 1s", "atom": "O4", "which": "the O whose bonds the defect changes most, or one of several such, which is on or near a site of its own, 1.7 Å from the nearest part of the defect", "neighbours_in_r²SCAN": "1 Al at 1.72 Å and 2 Ga at 1.85 to 1.92 Å", "Bader_charge_in_r²SCAN_e": -1.44, "against": "the line of O on the same kind of site in the perfect crystal", "shift_eV": {"r²SCAN": 0.43, "HSE06": 0.41, "PBEsol": 0.39}, "shift_from_the_mean_line_of_all_its_sites_eV": {"r²SCAN": 0.55, "HSE06": 0.54, "PBEsol": 0.5}, "agreement_between_methods": "The three methods agree on the sign. They span 0.04 eV, or 10% of their mean size.", "parts_in_r²SCAN_eV": {"initial_state": 0.16, "screening": 0.27}, "alignment_and_images_included_in_r²SCAN_eV": 0.37, "reference_sites_in_r²SCAN": [{"share": 0.33, "neighbours": "4 Ga at 1.87 to 2.08 Å", "Bader_charge_e": -1.31, "shift_from_the_mean_eV": 0.1}, {"is_this_atom's": true, "share": 0.33, "neighbours": "3 Ga at 1.84 to 1.94 Å", "Bader_charge_e": -1.3, "shift_from_the_mean_eV": 0.12}, {"share": 0.33, "neighbours": "3 Ga at 1.84 to 1.94 Å", "Bader_charge_e": -1.3, "shift_from_the_mean_eV": -0.22}]}], "structure_in_r²SCAN": {"shape": "One Ga lies between the sites, with 4 O at 1.95 to 2.05 Å, 1 Ga at 2.26 Å and 1 Al at 2.60 Å. One Al lies 0.37 Å from a 4-fold site of Ga, with 4 O at 1.72 to 1.83 Å and 1 Ga at 2.60 Å. Those two atoms are 2.60 Å apart. Of the host's other atoms, these have drawn apart: Ga–O from 1.94 to 2.98 Å, Ga–O from 2.01 to 2.93 Å and Ga–O from 1.94 to 2.98 Å. The site of Ga that holds Al is of kind 1 of 2, which has 4 O at 1.84 to 1.87 Å in the perfect crystal.", "largest_force_eV_per_Å": 0.03, "triplet_above_the_closed_shell_at_this_structure_and_k_point_eV": 1.49, "nearest_and_most_shifted_atoms": {"columns": "atom, x, y and z (Å from the defect's middle), Bader charge (e), and initial-state shift (eV; Al 2p, Ga 2p and O 1s) from its own site in the perfect crystal, or for one of the defect's own atoms from its reference", "rows": ["Ga1 -1.284 -0.004 -0.203 +1.39 +0.33", "Al2 1.285 0.004 0.203 +2.48 -0.01", "O3 2.004 -1.549 0.379 -1.44 +0.13", "O4 2.015 1.554 0.386 -1.44 +0.16", "O5 -0.069 0.001 1.370 -1.45 +0.09", "O6 0.392 0.003 -1.389 -1.45 +1.00", "O7 -1.718 1.831 -0.702 -1.29 +0.15", "O8 -1.713 -1.841 -0.701 -1.29 +0.15", "Ga9 -2.997 -0.006 1.267 +1.29 +0.35", "Ga10 -2.494 1.583 -2.343 +1.90 +0.33", "Ga11 -2.497 -1.599 -2.341 +1.89 +0.31", "O12 4.172 0.005 -0.416 -1.31 +0.27", "Ga13 0.932 3.027 0.110 +1.92 +0.33", "Ga14 0.934 -3.034 0.108 +1.92 +0.31", "O15 3.670 0.004 2.126 -1.31 +0.16", "Ga16 3.891 -1.548 0.720 +2.00 +0.17", "O17 -3.427 -0.007 -2.444 -1.29 +0.59", "O18 -2.518 1.624 2.223 -1.30 +0.53", "O19 -2.512 -1.633 2.229 -1.30 +0.52", "Ga20 0.798 1.539 -2.800 +2.00 +0.58", "Ga21 0.798 -1.555 -2.812 +2.00 +0.57", "O22 0.982 -0.003 -4.118 -1.30 +0.54", "O23 -4.681 -0.001 3.048 -1.31 +0.75"]}, "references": {"Al_Ga(0)": "One Al lies on a 6-fold site of Ga, with 6 O at 1.88 to 2.00 Å. The site of Ga that holds Al is of kind 2 of 2, which has 6 O at 1.94 to 2.07 Å in the perfect crystal."}, "primitive_cell_Å": ["0.0000 3.0398 0.0000", "-1.3888 0.0000 5.6410", "6.1283 -1.5199 0.0022"], "supercell_matrix": [[-2, -2, -1], [-4, 1, 0], [1, -1, -2]], "nearest_image_Å": 12.6}, "run_times": ["r²SCAN relaxation in VASP, with core levels and a triplet's single point, 2 runs (170 to 171 atoms): 1,891 to 2,228 s each on 16 vCPUs (AMD EPYC).", "r²SCAN relaxation of the perfect cell in VASP, with core levels (170 atoms): 1,010 s on 16 vCPUs (AMD EPYC).", "r²SCAN single point in VASP, and its Bader charges in critic2, 3 runs (170 to 171 atoms): 614 to 876 s each on 16 vCPUs (AMD EPYC).", "r²SCAN single points without a core hole and with each, in VASP, from a semilocal warm-up, 4 runs (170 to 171 atoms): 685 to 2,180 s each on 16 vCPUs (AMD EPYC).", "HSE06 single point without a core hole, in VASP, from a semilocal warm-up, 3 runs (170 to 171 atoms): 2,395 to 2,823 s each on 16 vCPUs (AMD EPYC).", "HSE06 single point with a core hole, in VASP, from a semilocal warm-up, 9 runs (170 to 171 atoms): 2,048 to 3,707 s each on 16 vCPUs (AMD EPYC, Intel Xeon).", "PBEsol single points without a core hole and with each, in VASP, from a semilocal warm-up, 4 runs (170 to 171 atoms): 481 to 1,633 s each on 16 vCPUs (AMD EPYC).", "PBEsol single point without a core hole, in VASP, from a semilocal warm-up (170 atoms): 371 s on 16 vCPUs (AMD EPYC)."]}